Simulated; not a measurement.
{"material": "amorphous Zr₄₁Hf₃₃La₂₆ oxynitride with 14% N", "family": "amorphous high-κ oxides", "design": {"base": "Zr", "second": "Hf", "second_percent": 33, "third": "La", "third_percent": 26, "fourth": null, "fourth_percent": 0, "nitrogen": 14}, "nominal_atomic_percent": {"Hf": 12.01, "La": 9.46, "N": 8.9, "O": 54.7, "Zr": 14.92}, "method": "One cell of this glass, which learned potentials quenched from the melt and DFT then relaxed. One cell's values scatter about the glass's. Springs kept the hot anions from pairing. So fast a quench leaves more disorder than a real glass has, and the composition may really crystallise or unmix. VASP then calculated the cells in r²SCAN+rVV10 at one k-point, without spin. A cell counts as relaxed if no force is over 0.15 eV/Å. A learned potential proposes how the ions follow a strain or a field, and directions in which it slides are pinned. That can leave one cell's modulus a fifth too high. The moduli are Voigt's averages, an upper bound. Neighbours are counted within 1.32 times the cation's usual distance to its three nearest anions, and their means are over the cations. The mean bond length averages each kind of bond's median. The formation energy is from the elements' crystals and molecules, whose runs had their own cutoff and k-meshes, with no correction. The electrons' responses are plain r²SCAN's. The spectrum is of independent electrons on a finer mesh, with the empty bands raised by HSE06's shift. Tauc's line is fitted where α is 30,000 to 200,000 per cm, and no gap is given where it ends well below the cells' lowest transitions. The index is at 633 nm, from ε∞ in a finite field, with that spectrum's dispersion.", "check_against_measurements": {"summary": "Against measurements on dense films and bulk glasses of oxides and oxynitrides, this method's mean error, and its root-mean-square error in a change, were: density 1% low and 5% (45 cases); Young's modulus 18% low and 21% (29 cases); index 1% high and 3% (34 cases); dielectric constant κ 3% low and 37% (76 cases); Tauc gap 13% low and 23% (31 cases, and 1 with no value). Over amorphous materials of all sorts, they were 1% high and 2% for 50 bond lengths, and 1% high and 13% for 53 coordination numbers. No formation energy or thermal conductivity was compared.", "properties": {"density": {"bar": "met", "least_change_taken_as_resolved": "12%"}, "Young's modulus": {"bar": "missed, with an error in a change of 21% (23% among films), against a bar of 11% and 64% for predicting no change", "least_change_taken_as_resolved": "26%"}, "refractive index": {"bar": "missed, with an error in a change of 4.1% among films, against a bar of 3.5% and 19% for predicting no change", "least_change_taken_as_resolved": "7%"}, "dielectric constant κ": {"bar": "missed, with an error in a change of 37% (45% among films), against a bar of 15% and 90% for predicting no change", "least_change_taken_as_resolved": "57%"}, "Tauc gap": {"bar": "missed, with an error in a change of 23%, against a bar of 9% and 39% for predicting no change", "least_change_taken_as_resolved": "26%"}, "mean bond length": {"bar": "missed, with an error in a change of 2.7% among films, against a bar of 2% and 22% for predicting no change", "least_change_taken_as_resolved": "4%"}, "mean coordination number": {"bar": "missed, with an error in a change of 13% (15% among films), against a bar of 10% and 69% for predicting no change", "least_change_taken_as_resolved": "17%"}}}, "known_limit": "In the comparison with measurements, five of nine films with much La or Zr had a calculated κ of 1.6 to 1.8 times the measured one, though two of LaLuO₃ had a third too little. So a rise in κ that comes from adding either may not be real.", "atoms_in_the_cell": {"Hf": 12, "La": 9, "N": 9, "O": 54, "Zr": 15}, "density_g_per_cm3": 7.08, "youngs_modulus_gpa": 126.008, "mean_coordination": 6.389, "mean_bond_length_angstrom": 2.245, "formation_energy_ev_per_atom": -3.4, "bulk_modulus_gpa": 109.72, "shear_modulus_gpa": 48.147, "failures": [], "structure_from_the_learned_potential": {"cubic_cell_side_angstrom": 11.079, "positions_angstrom": {"Hf": [[1.323, 7.302, 5.718], [7.03, 2.592, 1.262], [10.38, 9.022, 3.027], [9.246, 9.856, 10.537], [1.893, 2.024, 4.255], [2.468, 10.437, 5.998], [7.421, 10.506, 5.341], [1.278, 4.194, 10.717], [3.491, 4.524, 5.25], [9.586, 2.143, 10.474], [5.596, 10.908, 0.284], [9.962, 1.259, 4.929]], "La": [[9.237, 5.826, 0.843], [7.12, 3.417, 5.369], [8.812, 7.025, 5.341], [1.216, 8.013, 10.774], [4.751, 1.584, 7.801], [5.001, 7.889, 5.624], [3.071, 9.589, 2.494], [5.461, 7.155, 10.97], [0.036, 4.177, 7.306]], "N": [[1.671, 8.973, 7.202], [7.961, 1.251, 4.633], [2.957, 4.178, 0.789], [3.116, 7.336, 9.417], [10.665, 0.45, 0.065], [2.089, 5.759, 3.886], [10.68, 7.255, 7.411], [2.082, 2.125, 10.365], [10.927, 5.673, 5.445]], "O": [[5.349, 8.038, 8.327], [0.891, 5.846, 0.915], [9.025, 9.408, 1.501], [10.838, 3.279, 0.601], [9.454, 10.909, 6.457], [9.482, 2.703, 6.341], [7.651, 6.189, 10.064], [5.272, 9.175, 1.352], [3.04, 7.663, 1.158], [5.054, 10.596, 9.329], [7.314, 7.231, 1.568], [10.154, 6.873, 2.986], [1.891, 4.595, 8.809], [9.898, 7.814, 10.625], [6.476, 7.635, 3.865], [10.938, 9.947, 9.187], [4.314, 9.958, 6.722], [10.985, 2.793, 3.759], [0.908, 0.703, 5.529], [4.198, 0.48, 1.762], [1.788, 1.631, 2.2], [1.792, 3.425, 5.74], [5.855, 10.229, 4.056], [6.114, 2.773, 3.028], [8.135, 5.522, 7.505], [8.411, 0.581, 9.601], [8.897, 2.002, 1.448], [6.903, 0.288, 1.669], [2.745, 8.673, 4.74], [5.222, 5.108, 9.457], [5.289, 5.346, 4.69], [10.5, 0.061, 3.312], [3.193, 0.365, 4.281], [3.045, 6.321, 6.479], [10.501, 2.011, 8.678], [3.624, 2.984, 3.872], [7.108, 9.494, 10.534], [6.909, 0.123, 7.298], [8.717, 8.895, 8.565], [8.49, 9.298, 4.057], [5.322, 1.688, 5.622], [7.128, 8.697, 6.412], [7.896, 3.298, 10.37], [5.401, 1.956, 0.033], [4.312, 4.011, 7.041], [7.071, 2.782, 7.78], [4.871, 5.895, 1.808], [0.882, 9.162, 1.886], [2.441, 10.074, 10.237], [10.946, 8.651, 5.03], [10.362, 5.152, 9.615], [7.402, 4.553, 1.558], [8.106, 5.17, 4.195], [2.53, 0.472, 7.832]], "Zr": [[2.834, 5.846, 1.934], [3.339, 2.233, 0.813], [10.881, 1.39, 1.841], [6.476, 5.775, 2.977], [1.254, 0.498, 9.517], [6.725, 9.47, 8.404], [7.127, 9.118, 2.397], [8.569, 1.349, 7.701], [7.067, 4.554, 8.991], [3.532, 5.617, 8.401], [3.47, 9.21, 8.605], [5.151, 1.131, 3.734], [9.333, 6.788, 8.845], [0.14, 5.117, 3.662], [10.674, 9.267, 7.309]]}}, "structure_relaxed_by_dft": {"cubic_cell_side_angstrom": 11.049, "positions_angstrom": {"Hf": [[1.32, 7.273, 5.709], [7.011, 2.593, 1.234], [10.338, 9.009, 3.026], [9.216, 9.832, 10.516], [1.914, 2.017, 4.239], [2.485, 10.419, 5.963], [7.377, 10.486, 5.33], [1.246, 4.206, 10.67], [3.498, 4.508, 5.244], [9.558, 2.164, 10.458], [5.589, 10.893, 0.274], [9.939, 1.258, 4.92]], "La": [[9.215, 5.823, 0.844], [7.109, 3.405, 5.375], [8.757, 7.005, 5.302], [1.205, 8.021, 10.779], [4.755, 1.541, 7.76], [4.984, 7.868, 5.6], [3.064, 9.588, 2.487], [5.421, 7.134, 10.95], [0.016, 4.166, 7.288]], "N": [[1.683, 8.949, 7.185], [7.93, 1.237, 4.599], [2.942, 4.182, 0.764], [3.083, 7.307, 9.412], [10.635, 0.444, 0.05], [2.069, 5.727, 3.894], [10.677, 7.203, 7.384], [2.023, 2.153, 10.34], [10.886, 5.679, 5.438]], "O": [[5.324, 7.975, 8.301], [0.885, 5.842, 0.922], [8.977, 9.397, 1.506], [10.801, 3.284, 0.623], [9.42, 10.888, 6.445], [9.443, 2.695, 6.324], [7.618, 6.176, 10.017], [5.261, 9.168, 1.341], [3.057, 7.653, 1.174], [5.04, 10.55, 9.308], [7.278, 7.198, 1.563], [10.12, 6.863, 2.968], [1.876, 4.576, 8.765], [9.865, 7.791, 10.596], [6.494, 7.573, 3.877], [10.911, 9.922, 9.159], [4.327, 9.936, 6.715], [10.963, 2.791, 3.754], [0.912, 0.68, 5.494], [4.186, 0.496, 1.748], [1.795, 1.614, 2.204], [1.81, 3.408, 5.748], [5.832, 10.166, 4.033], [6.112, 2.834, 3.01], [8.119, 5.494, 7.465], [8.372, 0.6, 9.612], [8.867, 1.978, 1.429], [6.832, 0.362, 1.719], [2.76, 8.655, 4.721], [5.182, 5.105, 9.47], [5.305, 5.31, 4.706], [10.453, 0.058, 3.309], [3.231, 0.386, 4.285], [3.051, 6.301, 6.455], [10.47, 2.014, 8.653], [3.631, 2.998, 3.844], [7.099, 9.494, 10.515], [6.896, 0.114, 7.295], [8.702, 8.856, 8.537], [8.467, 9.278, 4.06], [5.334, 1.641, 5.576], [7.115, 8.664, 6.404], [7.862, 3.3, 10.333], [5.381, 1.958, 11.033], [4.353, 3.99, 7.035], [7.049, 2.757, 7.777], [4.845, 5.844, 1.812], [0.876, 9.171, 1.884], [2.442, 10.061, 10.206], [10.924, 8.629, 5.02], [10.331, 5.126, 9.595], [7.398, 4.545, 1.517], [8.118, 5.12, 4.152], [2.533, 0.473, 7.795]], "Zr": [[2.813, 5.835, 1.936], [3.321, 2.239, 0.788], [10.854, 1.37, 1.829], [6.457, 5.708, 2.964], [1.236, 0.508, 9.483], [6.694, 9.414, 8.378], [7.09, 9.065, 2.412], [8.549, 1.334, 7.705], [7.012, 4.542, 8.957], [3.518, 5.592, 8.381], [3.44, 9.172, 8.581], [5.201, 1.132, 3.659], [9.296, 6.765, 8.808], [0.112, 5.086, 3.665], [10.653, 9.228, 7.277]]}}, "run_times": ["melt and quench on the learned potential PET-MAD-S 1.6 (with VASP's single points, to correct its pressure), 6 runs (96 to 99 atoms): 6,823 to 12,526 s each on 4 vCPUs (AMD EPYC).", "r²SCAN+rVV10 relaxation in VASP, 6 runs (96 to 99 atoms): 544 to 7,001 s each on 16 vCPUs (AMD EPYC, Intel Xeon).", "r²SCAN response to a field in VASP, 4 runs (96 to 99 atoms): 2,256 to 4,240 s each on 16 vCPUs (AMD EPYC).", "r²SCAN+rVV10 force constants in VASP, 4 runs (96 to 99 atoms): 776 to 1,279 s each on 16 vCPUs (AMD EPYC, Intel Xeon).", "r²SCAN+rVV10 elastic constants in VASP, 6 runs (96 to 99 atoms): 1,203 to 4,761 s each on 16 vCPUs (AMD EPYC).", "HSE06 levels in VASP, 4 runs (96 to 99 atoms): 362 to 637 s each on 16 vCPUs (AMD EPYC).", "r²SCAN optical spectrum in VASP, 4 runs (96 to 99 atoms): 834 to 1,694 s each on 16 vCPUs (AMD EPYC)."]}